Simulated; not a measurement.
{"series": "Au through sheets with no defect", "what_changes": "the sheet", "about": "These values are gathered from the members' own records, and the series may have further members that aren't given here. A pair of members is compared in the methods that have both. The methods disagree on it if two put it in opposite orders, each by more than any stated margin, and it's otherwise too close to tell if one is within that margin. Signs are counted likewise. A percentage is null where the mean size is within the margin. Agreement between methods doesn't show that they're right.", "quantities": [{"quantity": "the barrier for one neutral atom to pass through, from where it lands on the upper face (0 where it falls into the opening; a low one can hide a deep trap, as it leaves out the energy to get away), in eV", "methods_and_checks": ["Plane-wave PAW DFT in our DFT code, on a neutral, free-standing sheet. r²SCAN+rVV10 (in TaS₂ and NbS₂, rev-vdW-DF2) relaxed the minima and paths, which the learned potential PET-MAD-S 1.6 proposed, and the other functionals are single points at its structures. The barriers are unchecked, as we found no measured one for a metal's passage through a known opening. Against related measurements, mostly on supported sheets or bulk crystals, r²SCAN+rVV10 missed two of our marks. Taking a top under the free atom's energy plus 0.3 eV as passable, it gave 4 of 5 reported outcomes (3 of them inferred with DFT's help), but not the only one that was blocked, Au at bilayer silica. For K on graphene it gave a binding 46% (0.46 eV) stronger, and a height just over 7% lower, than those on graphite, against marks of 25% and 7%. It met our marks on 6 bond lengths in graphene's holes (1.2% off on average; 4 are EXAFS fits of N-doped carbon powders) and on adatoms' sites and magnetism (5 of 6 right, but not Co's site). The search can miss a lower path or minimum. A second one, with other random starts and twice the effort, moved 5 of 58 random cases' barriers by over 0.1 eV: one down by 0.4 eV (53%), and four up by 8 to 14%. Another learned potential led DFT to a barrier over 0.1 eV lower in 2 of 27 (by 4 to 5%), and to such a deeper minimum in 1 of 28 (by 7% of its binding). Cells about twice as large moved 10 barriers by 0.05 eV on average (1.5% of their mean, but 45% of the smallest), and their binding energies by up to 7%, though the cases that depend most on the k-mesh weren't among them. In 4 cases VASP, on the same structures, differed by up to 0.02 eV in the barrier (at most 8%) and up to 0.13 eV in the binding energy (29% of that one)."], "members": [{"member": "graphene", "r²SCAN+rVV10": 10.53, "HSE06+rVV10": 11.15, "rev-vdW-DF2": 10.06, "RPBE": 9.91}, {"member": "hexagonal bilayer SiO₂", "note": "A trap lies on the path, out of which the atom has to climb about 0.9 eV in r²SCAN+rVV10, more than the barrier from above.", "r²SCAN+rVV10": 0.48, "HSE06+rVV10": 0.64, "rev-vdW-DF2": 0.61, "RPBE": 1.11}, {"member": "monolayer 1H-MoSe₂", "r²SCAN+rVV10": 3.76, "HSE06+rVV10": 3.4, "rev-vdW-DF2": 3.93, "RPBE": 4.54}, {"member": "monolayer 1H-MoS₂", "r²SCAN+rVV10": 6.14, "HSE06+rVV10": 5.64, "rev-vdW-DF2": 6.19, "RPBE": 6.89}, {"member": "monolayer 1H-MoTe₂", "r²SCAN+rVV10": 1.95, "HSE06+rVV10": 1.73, "rev-vdW-DF2": 2.25, "RPBE": 2.45}, {"member": "monolayer 1H-NbS₂", "rev-vdW-DF2": 2.9, "r²SCAN+rVV10": 3.1, "RPBE": 2.93}, {"member": "monolayer 1H-TaS₂", "rev-vdW-DF2": 3.33, "r²SCAN+rVV10": 3.53, "RPBE": 3.43}, {"member": "monolayer 1H-WSe₂", "r²SCAN+rVV10": 4.33, "HSE06+rVV10": 4.18, "rev-vdW-DF2": 4.55, "RPBE": 5.22}, {"member": "monolayer 1H-WS₂", "r²SCAN+rVV10": 7.14, "HSE06+rVV10": 6.88, "rev-vdW-DF2": 7.22, "RPBE": 7.98}, {"member": "monolayer 1T-HfSe₂", "note": "The finer k-mesh moved r²SCAN+rVV10's binding energy from 1.79 to 1.51 eV, so it probably depends on the cell's size too. On that mesh the guest leaves a band partly filled, which at this coverage costs an energy that a lone atom wouldn't pay.", "rev-vdW-DF2": 1.53, "RPBE": 1.65}, {"member": "monolayer 1T-HfS₂", "note": "The finer k-mesh moved r²SCAN+rVV10's binding energy from 1.49 to 1.24 eV, so it probably depends on the cell's size too. On that mesh the guest leaves a band partly filled, which at this coverage costs an energy that a lone atom wouldn't pay.", "r²SCAN+rVV10": 2.51, "HSE06+rVV10": 2.53, "rev-vdW-DF2": 2.34, "RPBE": 2.5}, {"member": "monolayer 1T-PtSe₂", "note": "The finer k-mesh moved r²SCAN+rVV10's barrier from 1.67 to 1.94 eV, so it probably depends on the cell's size too. On that mesh the guest leaves a band partly filled, which at this coverage costs an energy that a lone atom wouldn't pay.", "r²SCAN+rVV10": 1.94, "HSE06+rVV10": 2.2, "rev-vdW-DF2": 1.76, "RPBE": 1.82}, {"member": "monolayer 1T-PtS₂", "r²SCAN+rVV10": 2.56, "HSE06+rVV10": 2.96, "rev-vdW-DF2": 2.41, "RPBE": 2.45}, {"member": "monolayer 1T-SnS₂", "r²SCAN+rVV10": 2.37, "HSE06+rVV10": 2.36, "rev-vdW-DF2": 2.23, "RPBE": 2.23}, {"member": "monolayer 1T-TiS₂", "r²SCAN+rVV10": 2.03, "HSE06+rVV10": 1.77, "rev-vdW-DF2": 1.99, "RPBE": 2.11}, {"member": "monolayer 1T-ZrS₂", "r²SCAN+rVV10": 2.18, "HSE06+rVV10": 2.08, "rev-vdW-DF2": 2.05, "RPBE": 2.16}, {"member": "monolayer GaS", "note": "A trap lies on the path, out of which the atom has to climb about 1.7 eV in r²SCAN+rVV10, more than the barrier from above.", "r²SCAN+rVV10": 1.01, "HSE06+rVV10": 0.97, "rev-vdW-DF2": 1.13, "RPBE": 1.6}, {"member": "monolayer GaSe", "note": "A trap lies on the path, out of which the atom has to climb about 1.4 eV in r²SCAN+rVV10, more than the barrier from above. The finer k-mesh moved r²SCAN+rVV10's barrier from 0.71 to 0.86 eV, so it probably depends on the cell's size too.", "r²SCAN+rVV10": 0.86, "HSE06+rVV10": 0.9, "rev-vdW-DF2": 0.92, "RPBE": 1.1}, {"member": "monolayer InSe", "note": "A trap lies on the path, out of which the atom has to climb about 1.4 eV in r²SCAN+rVV10, more than the barrier from above. The finer k-mesh moved r²SCAN+rVV10's barrier from 0.30 to 0.36 eV, so it probably depends on the cell's size too.", "r²SCAN+rVV10": 0.36, "HSE06+rVV10": 0.41, "rev-vdW-DF2": 0.49, "RPBE": 0.78}, {"member": "monolayer h-BN", "r²SCAN+rVV10": 8.14, "HSE06+rVV10": 8.59, "rev-vdW-DF2": 7.88, "RPBE": 7.68}]}, {"quantity": "the atom's binding energy in the deepest minimum that was found at the opening with the sheet's atoms in their places, from the free atom (positive where it binds), in eV", "methods_and_checks": ["Plane-wave PAW DFT in our DFT code, on a neutral, free-standing sheet. r²SCAN+rVV10 (in TaS₂ and NbS₂, rev-vdW-DF2) relaxed the minima and paths, which the learned potential PET-MAD-S 1.6 proposed, and the other functionals are single points at its structures. The barriers are unchecked, as we found no measured one for a metal's passage through a known opening. Against related measurements, mostly on supported sheets or bulk crystals, r²SCAN+rVV10 missed two of our marks. Taking a top under the free atom's energy plus 0.3 eV as passable, it gave 4 of 5 reported outcomes (3 of them inferred with DFT's help), but not the only one that was blocked, Au at bilayer silica. For K on graphene it gave a binding 46% (0.46 eV) stronger, and a height just over 7% lower, than those on graphite, against marks of 25% and 7%. It met our marks on 6 bond lengths in graphene's holes (1.2% off on average; 4 are EXAFS fits of N-doped carbon powders) and on adatoms' sites and magnetism (5 of 6 right, but not Co's site). The search can miss a lower path or minimum. A second one, with other random starts and twice the effort, moved 5 of 58 random cases' barriers by over 0.1 eV: one down by 0.4 eV (53%), and four up by 8 to 14%. Another learned potential led DFT to a barrier over 0.1 eV lower in 2 of 27 (by 4 to 5%), and to such a deeper minimum in 1 of 28 (by 7% of its binding). Cells about twice as large moved 10 barriers by 0.05 eV on average (1.5% of their mean, but 45% of the smallest), and their binding energies by up to 7%, though the cases that depend most on the k-mesh weren't among them. In 4 cases VASP, on the same structures, differed by up to 0.02 eV in the barrier (at most 8%) and up to 0.13 eV in the binding energy (29% of that one)."], "members": [{"member": "graphene", "r²SCAN+rVV10": 0.5, "HSE06+rVV10": 0.31, "rev-vdW-DF2": 0.37, "RPBE": -0.21}, {"member": "hexagonal bilayer SiO₂", "r²SCAN+rVV10": 0.75, "HSE06+rVV10": 0.37, "rev-vdW-DF2": 0.34, "RPBE": -0.81}, {"member": "monolayer 1H-MoSe₂", "r²SCAN+rVV10": 1.04, "HSE06+rVV10": 0.89, "rev-vdW-DF2": 0.94, "RPBE": 0.33}, {"member": "monolayer 1H-MoS₂", "r²SCAN+rVV10": 1.04, "HSE06+rVV10": 0.8, "rev-vdW-DF2": 0.9, "RPBE": 0.33}, {"member": "monolayer 1H-MoTe₂", "r²SCAN+rVV10": 1.39, "HSE06+rVV10": 1.25, "rev-vdW-DF2": 1.26, "RPBE": 0.64}, {"member": "monolayer 1H-NbS₂", "rev-vdW-DF2": 2.01, "RPBE": 1.14}, {"member": "monolayer 1H-TaS₂", "rev-vdW-DF2": 1.77, "RPBE": 0.93}, {"member": "monolayer 1H-WSe₂", "r²SCAN+rVV10": 0.95, "HSE06+rVV10": 0.81, "rev-vdW-DF2": 0.86, "RPBE": 0.25}, {"member": "monolayer 1H-WS₂", "r²SCAN+rVV10": 0.97, "HSE06+rVV10": 0.73, "rev-vdW-DF2": 0.82, "RPBE": 0.25}, {"member": "monolayer 1T-HfSe₂", "note": "The finer k-mesh moved r²SCAN+rVV10's binding energy from 1.79 to 1.51 eV, so it probably depends on the cell's size too. On that mesh the guest leaves a band partly filled, which at this coverage costs an energy that a lone atom wouldn't pay.", "r²SCAN+rVV10": 1.51, "HSE06+rVV10": 1.43, "rev-vdW-DF2": 1.42, "RPBE": 0.54}, {"member": "monolayer 1T-HfS₂", "note": "The finer k-mesh moved r²SCAN+rVV10's binding energy from 1.49 to 1.24 eV, so it probably depends on the cell's size too. On that mesh the guest leaves a band partly filled, which at this coverage costs an energy that a lone atom wouldn't pay.", "r²SCAN+rVV10": 1.24, "HSE06+rVV10": 1.01, "rev-vdW-DF2": 1.18, "RPBE": 0.33}, {"member": "monolayer 1T-PtSe₂", "note": "The finer k-mesh moved r²SCAN+rVV10's barrier from 1.67 to 1.94 eV, so it probably depends on the cell's size too. On that mesh the guest leaves a band partly filled, which at this coverage costs an energy that a lone atom wouldn't pay.", "r²SCAN+rVV10": 1.54, "HSE06+rVV10": 1.36, "rev-vdW-DF2": 1.39, "RPBE": 0.7}, {"member": "monolayer 1T-PtS₂", "r²SCAN+rVV10": 1.39, "HSE06+rVV10": 1.15, "rev-vdW-DF2": 1.24, "RPBE": 0.51}, {"member": "monolayer 1T-SnS₂", "r²SCAN+rVV10": 1.89, "HSE06+rVV10": 1.67, "rev-vdW-DF2": 1.8, "RPBE": 0.86}, {"member": "monolayer 1T-TiS₂", "r²SCAN+rVV10": 1.85, "HSE06+rVV10": 1.49, "rev-vdW-DF2": 1.68, "RPBE": 0.87}, {"member": "monolayer 1T-ZrS₂", "r²SCAN+rVV10": 1.66, "HSE06+rVV10": 1.49, "rev-vdW-DF2": 1.52, "RPBE": 0.68}, {"member": "monolayer GaS", "r²SCAN+rVV10": 1.51, "HSE06+rVV10": 1.26, "rev-vdW-DF2": 1.3, "RPBE": 0.68}, {"member": "monolayer GaSe", "note": "The finer k-mesh moved r²SCAN+rVV10's barrier from 0.71 to 0.86 eV, so it probably depends on the cell's size too.", "r²SCAN+rVV10": 1.6, "HSE06+rVV10": 1.37, "rev-vdW-DF2": 1.45, "RPBE": 0.82}, {"member": "monolayer InSe", "note": "The finer k-mesh moved r²SCAN+rVV10's barrier from 0.30 to 0.36 eV, so it probably depends on the cell's size too.", "r²SCAN+rVV10": 2.23, "HSE06+rVV10": 1.95, "rev-vdW-DF2": 1.98, "RPBE": 1.29}, {"member": "monolayer h-BN", "r²SCAN+rVV10": 0.54, "HSE06+rVV10": 0.32, "rev-vdW-DF2": 0.37, "RPBE": -0.19}]}]}